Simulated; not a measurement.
{"formula": "Nb6Zn7", "space_group": "R-3m", "property": "dilute substitutional solute", "of": {"solute": "Cu"}, "method": {"name": "r²SCAN supercell, relaxed in a fixed cell and corrected for its strain", "program": "dft", "known_error": "In pure non-magnetic metals, plain r²SCAN missed 22 measured heats of solution by 0.13 eV on average and up to 0.5, 32 changes of volume by 0.6 Å³ and up to 3.8, with transition metals' the worst, and 18 bindings with a vacancy by 0.07 eV and up to 0.2, and all three heats at saturation were 0.3 to 0.7 eV too high; no compound was checked."}, "notes": ["One atom of Cu took the place of one of Zn or Nb in a supercell of 52 atoms that repeats every 10.1 Å, and the atoms were relaxed in the fixed cell. Each of five unlike sites was calculated.", "An element's sites are numbered in the order in which the structure lists them."], "structure": {"cell": {"a": 5.049, "c": 27.27}, "sites": [["Nb", "6c", 0, 0, 0.1648], ["Nb", "6c", 0, 0, 0.3508], ["Nb", "6c", 0, 0, 0.4554], ["Zn", "3a", 0, 0, 0], ["Zn", "18h", 0.1641, 0.8359, 0.7419]], "relaxed_in": "r²SCAN", "starting_structure": "a calculated one from the Materials Project"}, "values": {"replaces": "Zn", "site": ["Zn", "18h", 0.1641, 0.8359, 0.7419], "heat_of_solution_from_its_element_eV": 0.02, "chemical_potential_of_the_replaced_atom_for_that_heat_from_its_element_eV": -0.38, "heat_of_solution_at_saturation_eV": 0.05, "change_of_volume_Å3_per_solute_atom": -1.9}, "ground_state": {"method": "r²SCAN", "program": "dft", "energy_above_hull_meV_per_atom": 0, "magnetic_order": "none"}, "notes_on_the_results": {"notes": ["Its heat of solution on Zn2 is 0.02 eV, counted from fcc Cu (space group Fm-3m). That is for the growth of the host that favours the solute most, with a chemical potential, counted from the element at 0 K, of −0.38 eV for Zn, in equilibrium with elemental Nb. The heat would be 0.10 eV on Zn1, 1.13 eV on Nb1, 1.33 eV on Nb2 and 1.44 eV on Nb3, in the growth that favours each. So those differences needn't be site preferences. The Cu prefers the site of Zn2 to that of Nb1 by 1.20 eV where the host is grown poorest in Zn, and the site of Zn2 to that of Nb1 by 1.03 eV where it is poorest in Nb. At saturation the heat on Zn2 is 0.05 eV, with chemical potentials, counted from the elements at 0 K, of −0.03 eV for Cu and −0.38 eV for Zn, in equilibrium with elemental Nb and solid NbCu₂ (structure by analogy). That heat depends on how stable solid NbCu₂ really is, for which only a predicted structure was used. The higher the heat at saturation, the less dissolves.", "With the Cu on Zn2, relaxing moves the nearest atoms: 5 Zn by 0.02 Å inwards; 7 Nb by 0.01 Å inwards. The Cu ends 0.02 Å off the site, and as nearest neighbours has 5 Zn at 2.47 to 2.54 Å and 7 Nb at 2.80 to 2.98 Å. By the cell's stress and the host's bulk modulus, each atom of Cu would shrink the crystal by 1.9 Å³, or 12% of a mean atom's volume. The Cu has next to no moment.", "On Zn1 the Cu would change the volume by −1.8 Å³, and has 6 Zn at 2.50 Å and 6 Nb at 2.95 Å. On Nb1 it would change the volume by −4.5 Å³, and has 6 Zn at 2.85 to 2.90 Å and 9 Nb at 2.92 to 3.18 Å. On Nb2 it would change the volume by −3.4 Å³, and has 4 Nb at 2.85 to 3.05 Å and 12 Zn at 2.89 to 3.01 Å. On Nb3 it would change the volume by −5.5 Å³, and has 2 Nb at 2.53 to 2.70 Å and 6 Zn at 2.73 Å.", "No site between the atoms was calculated. Each cell was relaxed again after the Cu had been pushed 0.3 Å off its place, so that no symmetry could hold it. That gained no more than 0.02 eV. A lower form may still have been missed. Zero-point motion and the entropy of vibrations are left out."]}, "run_times": {"this_property": ["Choice of a supercell: 2 s on 16 vCPUs (AMD EPYC).", "r²SCAN single point, 13 runs: from 12 s (13 atoms, 864 k-points) to 1.9 min (52 atoms, 6×6×6 k-mesh) on 16 vCPUs (AMD EPYC), summing to 10 min.", "r²SCAN relaxation in a fixed cell, 15 runs (52 atoms, 25 k-points): from 15 s (4 steps) to 75 s (5 steps) on 16 vCPUs (AMD EPYC), summing to 9.0 min.", "Together these used 5.2 vCPU-hours.", "Its runs, timed or not, include those on the perfect crystal, but not any shared ones behind its elements' energies and its competing phases."]}}